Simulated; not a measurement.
{"title": "A matched pair for the selective deposition of Mo: Mo(NtBu)₂(NMe₂)₂, with BuPO₃H₂ as the inhibitor, on W(110) and on SiO₂", "precursor": "Mo(NtBu)₂(NMe₂)₂ [bis(tert-butylimido)bis(dimethylamido)molybdenum]", "inhibitor": "BuPO₃H₂ [butylphosphonic acid]", "co-reactant": "H₂ [hydrogen]", "series": ["Selective deposition: each precursor, after BuPO₃H₂ [butylphosphonic acid], on two surfaces. The first is bare W(110), and the second is amorphous SiO₂ with 4.1 OH per nm²"], "method": "Plane-wave PAW DFT, on periodic slabs. Learned potentials quenched any glass and proposed the poses and paths, and r²SCAN+rVV10 refined the lowest, so it gives the structures, bond lengths and charges. The other functionals' energies are single points on those structures, with hybrids only where the slab has a gap. A lower pose or path may exist, and only a few sorts of first reaction were searched. On a layer those were up to three sorts at what is left of the surface, and one attack on the inhibitor.", "known_errors": "Such calculations failed our test of whether they predict a measured selectivity. A kinetic rule, which we fixed beforehand, turned their energies into a call of growth on one surface, on the other, or with no selectivity. It was right for 22 of 50 published cases (44%), where always saying “no selectivity” is right for 25. Of the 25 selective cases it got 6 and had 3 backwards, and it called 9 of the other 25 selective. Where all the functionals agreed it was right for 19 of 38. On 24 further cases it got 11, as does that same guess. This tests the slabs, the energies and that rule together, and says nothing of any one energy's accuracy. The simpler comparisons of rates that are given here weren't tested themselves, and neither they nor the methods' agreement should be read as a forecast of whether or where a film grows. Each surface is one small, ideal patch, which is taken to stay as it is. A rate is that of the most reactive site that was found, however scarce, so a face with few such sites can seem as reactive as one with many. Steps, grain boundaries, dirt, later reactions, the precursor's decomposition in the gas and the growth of nuclei are left out, so a ratio of first steps' rates isn't a film's selectivity. This method's transition states missed our check against measurements: r²SCAN+rVV10 put 18 of 19, mostly of small molecules on silicon and metals, lower against the gas than experiments do, and was off by 0.38 eV on average (76% of their mean size, or 3.7 decades in a rate at 250 °C), and rev-vdW-DF2 by 0.30 eV (59%). A second check judged r²SCAN+rVV10's mean errors by pass marks that we fixed beforehand. Its measurements are mostly of small molecules, and its desorptions mostly of weakly bound ones, near 200 K. The 55 free-energy barriers to desorption from metals were 22% off, mostly too high, which passes, but is no better than guessing one value for all (rev-vdW-DF2 was 30% off, mostly too low, and misses). Without Au and Ag r²SCAN+rVV10's error is 32%, which would miss. The 31 on bare oxides and graphite were 18% off, which passes (rev-vdW-DF2 was 29% off, and misses). The 20 prefactors of desorption were 1.5 decades off, mostly too high, which only just passes, but is no better than guessing one value for all. The 16 free-energy barriers to a first reaction on metals were 26% off, mostly too low, which misses (rev-vdW-DF2 was 26% off, mostly too low, and misses). The 14 free-energy barriers to a layer's decomposition on metals were 51% off, mostly too high, which misses, and is no better than guessing one value for all (rev-vdW-DF2 was 50% off, and misses). The worst was four times too high, in a perfect layer that left its fragments no free site, and 3 more layers gave no value. The 10 chances that a precursor reacts at a collision were 4.2 decades off, too high in 8, which misses, and is no better than guessing one value for all (rev-vdW-DF2 was 4.0 decades off, too high in 8, and misses). About half of those references are our estimates from the dose that saturates a face, whereas the calculation is for its best site. The 12 chances that H₂ or CH₄ reacts at a collision with a metal were 1.6 decades off, too high in 12, which passes (rev-vdW-DF2 was 1.0 decades off, too high in 10, and passes). The 43 full layers' densities were 27% off, which misses. On metals the outcome was right for 42 of 43 molecules that react on heating, and 18 of 27 that leave whole, which misses. Another 5 of its slowest cases hadn't ended. No rate was checked for a precursor of Mo, Ru or Hf, on a native oxide, or for any precursor on a layer. The SiO₂ slab isn't in its lowest form. The values here count from the slab as it was prepared, unless they say otherwise.", "definitions": "Energies are electronic ones, in eV, with no zero-point term. A binding energy, a top and a reaction energy count from the surface and the molecule apart, and are negative where they lie lower. A reaction's top is its highest saddle, or what stands in for one, and its products may lie higher still. Its barrier is that top above the whole molecule's bound state, as it's given. No barrier was searched between that state and the gas or a path's start, so the desorption barrier is taken as the binding's size. A reaction's values are those of the site where its path was followed, and its product may lie lower at another. A table of the fastest reaction's rates takes each method's own fastest at each temperature. But on a layer each reaction's way in from the gas was followed too, and gives the top where it's the harder step. A layer's loss counts from the intact layer, with any co-reactant apart. It's that of one of the better-held molecules, so a weaker one may go sooner, and the last ones later. A method that has no value for it is given r²SCAN+rVV10's in the fates. Those and the uptakes are a freshly dosed layer's, before any co-reactant. A star marks what is bound to the surface, and ·H a molecule or ligand that has taken up a hydrogen.", "rates": {"about": "Rates are by transition-state theory, from each named method's energies on r²SCAN+rVV10's structures, with a value for each temperature. The spread is the range of the methods' logarithms. rev-vdW-DF2 and optB88-vdW are close kin, so their agreement shows little. Gases are ideal, with their translation, rigid rotation, symmetry number and spin. Calculated vibrations are r²SCAN+rVV10's harmonic ones, of the whole molecule and of the surface's light atoms that it engages. A small imaginary one counts as real, and any under 50 cm⁻¹ is raised to that. Estimated vibrations come from a rule of ours, which turns a gas's rigid motions into soft vibrations and is fitted to calculated ones, so their prefactors are only typical ones. On 919 calculated states, most of them outside that fit, it misses the free energy's thermal part by 12% on average (about 13-fold in a rate at 280 °C), and by far more with bulky ligands, so it's shifted to match a like calculated state where there is one. For a bulky precursor that is bonded or reacting on an insulator's layer, that shift instead comes from fits of ours to how tightly its structure is held, made on about 4,000 calculated states. With each face left out in turn, they miss those states' thermal part by 5% on average (about threefold in a rate at 250 °C). They're less sure in the most crowded states, and at a top that is no saddle. On a conductor's layer the same fits are used, and are less sure, since they were made on insulators. They're corrected there by half of their mean miss on the clean face, for that precursor or else for others. Every site is taken to cover 0.2 nm², to match the calculated one, to ignore its neighbours and to trap each molecule that strikes it while it's empty. Desorption follows from that by detailed balance. “At once” marks a constant over kT/h, about 10¹³ s⁻¹, where this theory fails and no spread is given. A reaction's rate is how fast an unreacted site is converted for good, if that were its only reaction. A product can fall back until its by-product leaves, or until a further step uses it up, which is assumed to take a second. Only the time that a site spends unreacted is counted, so a rate can exceed that step's. A reaction with no barrier, whose product lies below the bound molecule, is taken straight from the gas, with no wait as that molecule, so its rate is an upper limit. A layer's group that leaves as a molecule counts as lost only once it's in the gas. An H atom that splits off an arriving molecule on a metal is assumed not to return. The rate includes the wait for a molecule, so it can't exceed the collisions, and methods that all reach that limit may still differ on the barrier. Tunnelling, other conformers and a weakly bound molecule's free gliding are left out, so the spread isn't the whole error. These are single steps on an ideal face, and not rates of growth.", "celsius": [150, 250, 350], "pressures_Pa": {"precursor": 10, "inhibitor": 100, "co-reactant": 100}}, "surfaces": {"W(110)": {"is": "bare W(110)", "work_function_eV": {"r²SCAN+rVV10": 4.99}}, "SiO₂": {"is": "amorphous SiO₂ with 4.1 OH per nm²", "note": "This is one patch of 1.5 nm² of one glass, whose sites differ from each other and from other patches'. It has strained small rings, and hollows about 5 Å deep.", "slab's_band_edges_from_the_vacuum_eV": {"r²SCAN+rVV10": {"highest_filled": -8.15, "lowest_empty": -1.93}, "HSE06-D3(BJ)": {"highest_filled": -9.09, "lowest_empty": -1.75}}}}, "precursor_on_the_clean_surfaces": {"W(110)": {"cell": "1.48 nm², 84 atoms before the gas, 3×3 k-points and 510 eV", "whole_molecule": {"held_by": "4 bonds between its N and the face's W and 4 bonds between its Mo and the face's W", "shortest_distances_Å": {"its N to the face's W": 1.96, "its Mo to the face's W": 2.66}, "its_most_stretched_bond": "Mo–N, by 19%", "bader_charge_of_the_bound_molecule_e": -1.73, "binding_energy_eV": {"r²SCAN+rVV10": -5.56, "rev-vdW-DF2": -4.83, "optB88-vdW": -4.79, "spread": "0.77 eV (14%)"}, "vibrations": "calculated", "desorption": {"log10_prefactor_per_second_at_250_C": 24.5, "log10_rate_constant_per_second": {"r²SCAN+rVV10": [-42.0, -29.3, -20.7], "rev-vdW-DF2": [-33.3, -22.2, -14.7], "optB88-vdW": [-32.8, -21.8, -14.4], "spread": [9.2, 7.5, 6.3]}}}, "fastest_reaction_by_r²SCAN+rVV10_at_250_C": {"equation": "Mo(NtBu)₂(NMe₂)₂ → C₁₂H₂₉MoN₄* + H*, by C–H scission", "doubts": ["Some of these results are doubtful; see the notes after them."], "sort": "scission of one of its C–H bonds", "lengths_at_its_top_Å": {"C–H, parting": 1.54}, "bader_charge_of_the_gas's_atoms_at_its_end_e": -2.61, "reaction_energy_eV": {"r²SCAN+rVV10": -6.6, "rev-vdW-DF2": -5.7, "optB88-vdW": -5.53, "spread": "1.07 eV (16%)"}, "vibrations": "calculated and estimated", "log10_prefactor_per_second_at_250_C": 13.1, "notes_on_the_results": {"doubts": ["Its reaction energy is that of a lower form of the product, to which no way was calculated."]}}, "other_reactions": [{"equation": "Mo(NtBu)₂(NMe₂)₂ → Mo(NtBu)₂(NMe₂)* + NMe₂*", "doubts": ["Some of these results are doubtful; see the notes after them."], "r²SCAN+rVV10": {"reaction_energy_eV": -6.08}, "notes_on_the_results": {"doubts": ["One of its bonds parts where no saddle was located, so its saddle is that of another stage.", "Its saddle is very loose, or another motion's."]}}, {"equation": "Mo(NtBu)₂(NMe₂)₂ → Mo(NtBu)(NMe₂)₂* + NtBu*", "doubts": ["Some of these results are doubtful; see the notes after them."], "r²SCAN+rVV10": {"reaction_energy_eV": -6.84}, "notes_on_the_results": {"doubts": ["One of its bonds parts where no saddle was located, so its saddle is that of another stage."]}}]}, "SiO₂": {"cell": "1.45 nm², 101 atoms before the gas, 1×1 k-points and 540 eV", "whole_molecule": {"held_by": "2 hydrogen bonds between its N and the face's H", "shortest_distances_Å": {"its N to the face's H": 1.77}, "bader_charge_of_the_bound_molecule_e": 0.15, "binding_energy_eV": {"r²SCAN+rVV10": -1.36, "rev-vdW-DF2": -1.24, "optB88-vdW": -1.6, "HSE06-D3(BJ)": -1.43, "ωB97M-V": -1.3, "spread": "0.36 eV (26%)"}, "vibrations": "calculated", "desorption": {"log10_prefactor_per_second_at_250_C": 21.2, "log10_rate_constant_per_second": {"r²SCAN+rVV10": [6.0, 8.9, 10.9], "rev-vdW-DF2": [7.5, 10.1, 11.9], "optB88-vdW": [3.1, 6.6, 8.9], "HSE06-D3(BJ)": [5.2, 8.3, 10.3], "ωB97M-V": [6.7, 9.5, 11.4], "spread": [4.4, 3.5, 3.0]}}}, "fastest_reaction_by_r²SCAN+rVV10_at_250_C": {"equation": "O–H* + Mo(NtBu)₂(NMe₂)₂ → O–Mo(NtBu)₂(NMe₂)* + HNMe₂", "doubts": ["Some of these results are doubtful; see the notes after them."], "sort": "exchange of its NMe₂ with the face's O–H", "reaction_energy_with_the_by_product_in_the_gas_eV": {"r²SCAN+rVV10": -1.48, "rev-vdW-DF2": -1.34, "optB88-vdW": -1.65, "HSE06-D3(BJ)": -1.62, "ωB97M-V": -1.53, "spread": "0.31 eV (21%)"}, "desorption_barrier_of_the_by_product_eV": {"r²SCAN+rVV10": 0.76, "rev-vdW-DF2": 0.64, "optB88-vdW": 0.73, "HSE06-D3(BJ)": 0.6, "ωB97M-V": 0.75, "spread": "0.16 eV (21%)"}, "vibrations": "calculated", "notes_on_the_results": {"doubts": ["No barrier was found on the path to its product, so its rate is an upper limit."]}}, "other_reactions": [{"equation": "O–H* + Mo(NtBu)₂(NMe₂)₂ → O–Mo(NtBu)(NHtBu)(NMe₂)₂*", "doubts": ["Some of these results are doubtful; see the notes after them."], "r²SCAN+rVV10": {"reaction_energy_eV": -1.75}, "notes_on_the_results": {"doubts": ["At 250 °C its product mostly falls back.", "Another proposed path, which might be lower, came to nothing in DFT."]}}]}}, "inhibitor_on_the_clean_surfaces": {"W(110)": {"cell": "1.13 nm², 64 atoms before the gas, 3×3 k-points and 540 eV", "whole_molecule": {"held_by": "1 bond between its O and the face's W", "shortest_distances_Å": {"its O to the face's W": 2.05}, "its_most_stretched_bond": "O–H, by 4%", "bader_charge_of_the_bound_molecule_e": -0.1, "binding_energy_eV": {"r²SCAN+rVV10": -2.02, "rev-vdW-DF2": -1.74, "optB88-vdW": -1.84, "spread": "0.28 eV (14%)"}, "vibrations": "calculated", "desorption": {"log10_prefactor_per_second_at_250_C": 19.5, "log10_rate_constant_per_second": {"r²SCAN+rVV10": [-4.1, 0.4, 3.4], "rev-vdW-DF2": [-0.9, 3.0, 5.6], "optB88-vdW": [-2.0, 2.1, 4.9], "spread": [3.2, 2.6, 2.2]}}}, "fastest_reaction_by_r²SCAN+rVV10_at_250_C": {"equation": "BuPO₃H₂ → O₂P(OH)Bu* + H*, by O–H scission", "doubts": ["Some of these results are doubtful; see the notes after them."], "sort": "scission of its O–H bond", "lengths_at_its_top_Å": {"O–H, parting": 1.14}, "bader_charge_of_the_gas's_atoms_at_its_end_e": -1.26, "reaction_energy_eV": {"r²SCAN+rVV10": -3.89, "rev-vdW-DF2": -3.4, "optB88-vdW": -3.48, "spread": "0.49 eV (13%)"}, "vibrations": "calculated", "notes_on_the_results": {"doubts": ["Its reaction energy is that of a lower form of the product, to which no way was calculated."]}}, "other_reactions": [{"equation": "BuPO₃H₂ → C₄H₁₀O₃P* + H*, by C–H scission", "doubts": ["Some of these results are doubtful; see the notes after them."], "r²SCAN+rVV10": {"reaction_energy_eV": -2.58}, "notes_on_the_results": {"doubts": ["Its reaction energy is that of a lower form of the product, to which no way was calculated."]}}]}, "SiO₂": {"cell": "1.45 nm², 101 atoms before the gas, 1×1 k-points and 540 eV", "whole_molecule": {"held_by": "2 hydrogen bonds between its O and the face's H and 2 hydrogen bonds between its H and the face's O", "shortest_distances_Å": {"its O to the face's H": 1.61, "its H to the face's O": 1.77}, "bader_charge_of_the_bound_molecule_e": 0.02, "binding_energy_eV": {"r²SCAN+rVV10": -1.62, "rev-vdW-DF2": -1.52, "optB88-vdW": -1.73, "HSE06-D3(BJ)": -1.7, "ωB97M-V": -1.57, "spread": "0.21 eV (13%)"}, "vibrations": "calculated", "desorption": {"log10_prefactor_per_second_at_250_C": 20.7, "log10_rate_constant_per_second": {"r²SCAN+rVV10": [2.3, 5.8, 8.2], "rev-vdW-DF2": [3.5, 6.8, 9.0], "optB88-vdW": [1.0, 4.8, 7.3], "HSE06-D3(BJ)": [1.3, 5.0, 7.5], "ωB97M-V": [2.9, 6.3, 8.6], "spread": [2.5, 2.0, 1.7]}}}, "fastest_reaction_by_r²SCAN+rVV10_at_250_C": {"equation": "OH* + BuPO₃H₂ → O₂P(OH)Bu* + H₂O", "sort": "condensation of its O–H with the face's O–H group", "lengths_at_its_top_Å": {"O–H, parting": 1.57, "Si–O, parting": 2.0, "H–O, forming": 1.0, "Si–O, forming": 1.71}, "reaction_energy_with_the_by_product_in_the_gas_eV": {"r²SCAN+rVV10": -0.85, "rev-vdW-DF2": -0.8, "optB88-vdW": -0.96, "HSE06-D3(BJ)": -0.97, "ωB97M-V": -0.88, "spread": "0.17 eV (20%)"}, "the_same_with_the_product_settled_to_a_lower_form_which_the_rates_do_not_use_eV": {"r²SCAN+rVV10": -1.06, "rev-vdW-DF2": -1.01, "optB88-vdW": -1.19, "HSE06-D3(BJ)": -1.18, "ωB97M-V": -1.04, "spread": "0.18 eV (17%)"}, "desorption_barrier_of_the_by_product_eV": {"r²SCAN+rVV10": 0.46, "rev-vdW-DF2": 0.36, "optB88-vdW": 0.41, "HSE06-D3(BJ)": 0.38, "ωB97M-V": 0.41, "spread": "0.10 eV (22%)"}, "vibrations": "calculated", "log10_prefactor_per_second_at_250_C": 12.1}, "other_reactions": [{"equation": "BuPO₃H₂ → O₂P(OH)Bu* + H*, by O–H scission, opening one of the face's Si–O bonds", "doubts": ["Some of these results are doubtful; see the notes after them."], "r²SCAN+rVV10": {"reaction_energy_eV": -1.45}, "notes_on_the_results": {"doubts": ["At 250 °C its product mostly falls back.", "Its top has no imaginary vibration among the atoms that were moved, so it's very flat, or needs more of the face to move.", "Its reaction energy is that of a lower form of the product, to which no way was calculated."]}}]}}, "inhibitor_layers": {"W(110)": {"form": "a layer of PC₄H₁₀O₃ from BuPO₃H₂, held by O–W bonds (BuPO₃H₂ → PC₄H₁₀O₃* + ½ H₂)", "doubts": ["Some of these results are doubtful; see the notes after them."], "molecules_in_the_cell": 8, "molecules_per_nm2": 5.4, "height_Å": 8.8, "bonds_to_the_face": {"O–W": {"for_each_molecule": 2.2, "mean_Å": 2.17}}, "share_of_the_face_hidden_from_above": 1.0, "widest_opening_from_above_Å": 0.1, "widest_opening_with_one_missing_Å": 0.1, "energy_of_adding_the_first_eV": {"r²SCAN+rVV10": -2.98, "rev-vdW-DF2": -2.68, "optB88-vdW": -2.82, "spread": "0.30 eV (10%)"}, "loss_by_heat": {"equation": "PC₄H₁₁O₃* → PC₄H₁₀O₂* + HO*", "doubts": ["An acid's layer on a metal may also decompose by C–H scission, which wasn't searched, and so may go far sooner than this.", "Some of these results are doubtful; see the notes after them."], "vibrations": "estimated", "notes_on_the_results": {"doubts": ["By r²SCAN+rVV10 at 250 °C its product mostly falls back, so its rate of crossing is an upper limit on its decomposing by this path.", "Its top has no imaginary vibration among the atoms that were moved, so it's very flat, or needs more of the face to move.", "In PC₄H₁₁O₃* → PC₄H₁₀O₂* + HO* nothing was followed to the gas. Its products lie where the path ended, which may be far above their lowest places. So the molecule may decompose nearly as fast as it crosses that top."]}}, "loss_by_H₂": {"equation": "C₄H₁₀O₃P* + H₂ → BuPO₃H₂ + H*", "doubts": ["Some of these results are doubtful; see the notes after them."], "note": "In r²SCAN+rVV10 its top is crossed far faster than this, and the rate is set by the escape of what leaves.", "reaction_energy_with_the_by_product_adsorbed_eV": {"r²SCAN+rVV10": 0.96, "rev-vdW-DF2": 0.96, "optB88-vdW": 1.06, "spread": "0.10 eV (10%)"}, "the_same_with_the_product_settled_to_a_lower_form_which_the_rates_do_not_use_eV": {"rev-vdW-DF2": 2.22, "optB88-vdW": 2.64}, "vibrations": "calculated", "notes_on_the_results": {"doubts": ["The layer is crowded, in that its weakest molecule gains 0.5 eV less than a lone one in r²SCAN+rVV10. Any one molecule's loss can relieve that, so a fast loss may only thin the layer."]}}, "notes_on_the_results": {"doubts": ["The program warned of the cell with 8 molecules (density in vacuum).", "The program warned of the cell with 9 molecules (density in vacuum)."]}}, "SiO₂": {"form": "a layer of PC₄H₁₀O₃ from BuPO₃H₂, held by O–Si bonds, in place of some of the face's OH (BuPO₃H₂ + OH* → PC₄H₁₀O₃* + H₂O)", "molecules_in_the_cell": 5, "molecules_per_nm2": 3.4, "height_Å": 6.0, "bonds_to_the_face": {"O–Si": {"for_each_molecule": 1.0, "mean_Å": 1.62}}, "hydrogen_bonds": {"the face's O–H to its O": {"for_each_molecule": 0.2, "mean_Å": 1.59}, "its O–H to the face's O": {"for_each_molecule": 0.2, "mean_Å": 1.89}}, "share_of_the_face_hidden_from_above": 0.88, "widest_opening_from_above_Å": 2.2, "widest_opening_with_one_missing_Å": 2.9, "face's_protons_left_in_the_cell": {"O–H": 1}, "energy_of_adding_the_first_eV": {"r²SCAN+rVV10": -1.03, "rev-vdW-DF2": -1.0, "optB88-vdW": -1.17, "HSE06-D3(BJ)": -1.16, "ωB97M-V": -1.01, "spread": "0.17 eV (17%)"}, "loss_by_heat": {"equation": "C₄H₁₀O₃P* + H* → BuPO₃H₂", "doubts": ["Some of these results are doubtful; see the notes after them."], "note": "In r²SCAN+rVV10 its top is crossed far faster than this, and the rate is set by the escape of what leaves.", "reaction_energy_with_the_by_product_in_the_gas_eV": {"r²SCAN+rVV10": 3.76, "rev-vdW-DF2": 3.46, "optB88-vdW": 3.73, "HSE06-D3(BJ)": 3.72, "ωB97M-V": 3.72, "spread": "0.30 eV (8%)"}, "vibrations": "calculated", "notes_on_the_results": {"doubts": ["The layer is crowded, in that its weakest molecule gains 0.4 eV less than a lone one in r²SCAN+rVV10. Any one molecule's loss can relieve that, so a fast loss may only thin the layer.", "At the end of the path of C₄H₁₀O₃P* + H* → BuPO₃H₂, what should leave has given a proton away, and is still bonded to the face's Si. So that state isn't the equation's products, and no energy is given for those on the surface."]}}, "loss_by_H₂": {"equation": "C₄H₁₀O₃P* + H₂ → BuPO₃H₂ + H*", "doubts": ["Some of these results are doubtful; see the notes after them."], "vibrations": "calculated", "notes_on_the_results": {"doubts": ["The layer is crowded, in that its weakest molecule gains 0.4 eV less than a lone one in r²SCAN+rVV10. Any one molecule's loss can relieve that, so a fast loss may only thin the layer."]}}}}, "precursor_on_a_full_layer": {"W(110)": {"note": "These take the layer as given, though r²SCAN+rVV10 doesn't show it to stay at 150 or 250 or 350 °C.", "cell": "1.48 nm², with 228 atoms in the slab and its layer, 2×2 k-points and a cutoff of 540 eV", "not_searched": ["The clean face's reaction Mo(NtBu)₂(NMe₂)₂ → C₁₂H₂₉MoN₄* + H*, by C–H scission wasn't searched here."], "whole_molecule": {"held_by": "no bond or hydrogen bond, going by distances", "shortest_distances_Å": {"its H to an inhibitor's H": 2.27}, "height_of_its_Mo_above_the_undisturbed_layer's_highest_heavy_atom_Å": 3.3, "bader_charge_of_the_bound_molecule_e": 0.01, "binding_energy_eV": {"r²SCAN+rVV10": -0.72, "rev-vdW-DF2": -0.62, "optB88-vdW": -0.98, "spread": "0.36 eV (50%)"}, "vibrations": "estimated", "desorption": {"log10_rate_constant_per_second": {"r²SCAN+rVV10": [12.4, "at once", "at once"], "rev-vdW-DF2": ["at once", "at once", "at once"], "optB88-vdW": [9.3, 11.3, 12.6]}}}, "notes_on_the_results": {"doubts": ["The search met a form of the layer that lies 0.17 eV below the one that it was given, and its energies count from that."]}}, "SiO₂": {"cell": "1.45 nm², with 181 atoms in the slab and its layer, 1×1 k-points and a cutoff of 540 eV", "doubts": ["Some of these results are doubtful; see the notes after them."], "not_searched": ["The clean face's reaction O–H* + Mo(NtBu)₂(NMe₂)₂ → O–Mo(NtBu)(NHtBu)(NMe₂)₂* wasn't searched here."], "whole_molecule": {"held_by": "no bond or hydrogen bond, going by distances", "shortest_distances_Å": {"its H to an inhibitor's O": 2.5}, "height_of_its_Mo_above_the_undisturbed_layer's_highest_heavy_atom_Å": 0.6, "bader_charge_of_the_bound_molecule_e": 0.02, "binding_energy_eV": {"r²SCAN+rVV10": -0.94, "rev-vdW-DF2": -0.87, "optB88-vdW": -1.36, "HSE06-D3(BJ)": -0.99, "ωB97M-V": -1.07, "spread": "0.49 eV (52%)"}, "vibrations": "estimated", "desorption": {"log10_prefactor_per_second_at_250_C": 19.7, "log10_rate_constant_per_second": {"r²SCAN+rVV10": [9.8, 11.7, 13.0], "rev-vdW-DF2": [10.7, 12.4, "at once"], "optB88-vdW": [4.9, 7.7, 9.6], "HSE06-D3(BJ)": [9.2, 11.3, 12.6], "ωB97M-V": [8.2, 10.5, 11.9], "spread": [5.8, 4.7, null]}}}, "notes_on_the_results": {"doubts": ["D3's coefficients for Mo switch near these structures, by a step of about 0.14 eV for each such atom, so HSE06-D3(BJ)'s values are less sure."]}}}, "precursor_on_a_layer_with_one_molecule_missing": {"W(110)": {"note": "These take the layer as given, though r²SCAN+rVV10 doesn't show it to stay at 150 or 250 or 350 °C.", "cell": "1.48 nm², with 210 atoms in the slab and its layer, 2×2 k-points and a cutoff of 540 eV", "not_searched": ["The clean face's reaction Mo(NtBu)₂(NMe₂)₂ → C₁₂H₂₉MoN₄* + H*, by C–H scission wasn't searched here."], "whole_molecule": {"held_by": "no bond or hydrogen bond, going by distances", "shortest_distances_Å": {"its H to an inhibitor's H": 2.19}, "height_of_its_Mo_above_the_undisturbed_layer's_highest_heavy_atom_Å": 3.6, "bader_charge_of_the_bound_molecule_e": 0.02, "binding_energy_eV": {"r²SCAN+rVV10": -0.69, "rev-vdW-DF2": -0.6, "optB88-vdW": -0.93, "spread": "0.33 eV (48%)"}, "vibrations": "estimated", "desorption": {"log10_rate_constant_per_second": {"r²SCAN+rVV10": [12.9, "at once", "at once"], "rev-vdW-DF2": ["at once", "at once", "at once"], "optB88-vdW": [9.9, 11.8, 13.1]}}}, "notes_on_the_results": {"doubts": ["The search met a form of the layer that lies 0.16 eV below the one that it was given, and its energies count from that."]}}, "SiO₂": {"cell": "1.45 nm², with 165 atoms in the slab and its layer, 1×1 k-points and a cutoff of 540 eV", "not_searched": ["The clean face's reaction O–H* + Mo(NtBu)₂(NMe₂)₂ → O–Mo(NtBu)(NHtBu)(NMe₂)₂* wasn't searched here."], "whole_molecule": {"held_by": "no bond or hydrogen bond, going by distances", "shortest_distances_Å": {"its H to an inhibitor's O": 2.33}, "height_of_its_Mo_above_the_undisturbed_layer's_highest_heavy_atom_Å": -0.5, "bader_charge_of_the_bound_molecule_e": 0.03, "binding_energy_eV": {"r²SCAN+rVV10": -1.0, "rev-vdW-DF2": -0.96, "optB88-vdW": -1.58, "HSE06-D3(BJ)": -1.08, "ωB97M-V": -1.21, "spread": "0.62 eV (62%)"}, "vibrations": "estimated", "desorption": {"log10_prefactor_per_second_at_250_C": 19.7, "log10_rate_constant_per_second": {"r²SCAN+rVV10": [9.1, 11.1, 12.5], "rev-vdW-DF2": [9.6, 11.6, 12.8], "optB88-vdW": [2.2, 5.6, 7.8], "HSE06-D3(BJ)": [8.2, 10.4, 11.9], "ωB97M-V": [6.6, 9.1, 10.8], "spread": [7.4, 6.0, 5.0]}}}, "other_reactions": [{"equation": "O–H* + Mo(NtBu)₂(NMe₂)₂ → O–Mo(NtBu)₂(NMe₂)* + HNMe₂", "r²SCAN+rVV10": {"reaction_energy_with_the_by_product_in_the_gas_eV": 0.92}}]}}, "comparison": {"about": "These are calculated steps on ideal slabs, and no forecast of whether or where a film grows, even where the methods agree. A rule that we built on such steps called 22 of 50 published cases of selective deposition rightly (44%), where always saying “no selectivity” gets 25. What follows comes from the same states as the rates above. The precursor's uptake is how often an empty site gains it for at least a second. Where the bound molecule stays that long, every collision is assumed to count, less any that a calculated saddle before that state turns back. Otherwise it's the collisions times the chance of its likeliest reaction that leaves its central atom there. It has a range where a product can fall back or carry that atom off, or where the whole molecule, if it ignored its neighbours, would fill most sites but leaves within a second, as the further step that uses that state up takes a second or no time. Where r²SCAN+rVV10 has a by-product leave within that second, its calculated exit is the further step, and gives no range. By our own criterion the inhibitor stays where a lone molecule takes the layer's form within 100 s at 100 Pa, and then can't return to the gas within a second. A form that loses an H to a metal, or an acidic one to a bare metallic nitride's N or a metal's adsorbed O (whose hop to the metal is assumed), stays instead unless it's over 0.2 eV uphill in free energy, with that H adsorbed or gone as H₂ at 0.1 Pa, and always where we lack the H's energy. The layer is then taken to be complete, unless heat removes one of its molecules, or takes one over the top of a scission on a metal (other than a β hydrogen's), within a second, which may only thin it, and the precursor then has no rate. Nor has it where a form that wouldn't last crosses such a top, or loses one of two fragments other than H, sooner than it returns to the gas. Otherwise, where no form stays the surface is taken to be clean, though a few molecules may still break there, and where only another form does, whose layer wasn't calculated, the precursor has no rate. A layer is full by our own cut-off on what a further molecule gains, and a missing molecule's site is as it was before the inhibitor came. Further bonds, cross-links and reactions of a molecule's leftover ligands are left out, and only a few sorts of loss were searched. A form that has given off a by-product is assumed not to return, though on a hydroxylated oxide it might, by taking a neighbouring OH's proton.", "the_inhibitor's_fate": {"W(110)": {"note": "These leave out a possible way of decomposing, which wasn't searched.", "r²SCAN+rVV10": ["thins or decomposes", "thins or decomposes", "thins or decomposes"], "rev-vdW-DF2": ["thins or decomposes", "thins or decomposes", "thins or decomposes"], "optB88-vdW": ["thins or decomposes", "thins or decomposes", "thins or decomposes"]}, "SiO₂": {"r²SCAN+rVV10": ["stays", "stays", "stays"], "rev-vdW-DF2": ["stays", "stays", "stays"], "optB88-vdW": ["stays", "stays", "stays"], "HSE06-D3(BJ)": ["stays", "stays", "stays"], "ωB97M-V": ["stays", "stays", "stays"]}}, "log10_of_the_precursor's_uptake_on_W(110)_over_that_on_SiO₂": {"without the inhibitor": {"r²SCAN+rVV10": [0.0, 0.0, 0.0], "rev-vdW-DF2": [0.0, 0.0, 0.0], "optB88-vdW": [0.0, 0.0, 0.0], "spread": [0.0, 0.0, 0.0]}}, "at_250_C": {"without the inhibitor": "By r²SCAN+rVV10, on W(110) the precursor binds by 5.6 eV and stays, and is assumed to be taken up at every collision, which is an upper limit, as any barrier on its way in is left out. On SiO₂ the precursor is taken up by reacting (O–H* + Mo(NtBu)₂(NMe₂)₂ → O–Mo(NtBu)₂(NMe₂)* + HNMe₂), at about 10^4 s⁻¹. On SiO₂ DFT didn't search for a barrier on the way to that path's start, so the rate may be too high. Its calculated uptake is within tenfold on the two by all 3 methods. It's over 1 s⁻¹ on both by all 3 methods."}}, "run_times": {"about": "Measured hours of all the calculations that this pair draws on, most of which other records share. A card is a GPU.", "programs": ["dft", "dft", "PET-MAD-S 1.6.0", "dft-python", "simple-dftd3 1.7"], "r²SCAN+rVV10": {"core_hours": 3032.12}, "rev-vdW-DF2": {"core_hours": 278.36}, "optB88-vdW": {"core_hours": 290.76}, "HSE06-D3(BJ)": {"core_hours": 30.59, "card_hours": 0.2}, "ωB97M-V": {"core_hours": 132.33, "card_hours": 0.38}, "searches, and other runs": {"core_hours": 1676.28, "card_hours": 0.3}}}